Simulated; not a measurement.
{"formula": "La2Pd4AgSi3", "space_group": "P-4m2", "property": "electric field gradients and quadrupole couplings", "method": {"name": "r²SCAN", "program": "our DFT code", "known_error": "In our tests on 74 crystals, 83 quadrupole couplings of various elements lay typically 10% from the measured ones, and within 25% four times in five, though small ones can be far off."}, "notes": ["The gradients are for atoms at rest. Vzz is the tensor's principal value of largest size. A coupling is the size of eQVzz/h, for the isotope's tabulated quadrupole moment Q (Stone, IAEA, INDC(NDS)-0833, 2021). A site's number counts its element's sites in the structure's order."], "caution": "Some of these results are doubtful; see the notes after them.", "structure": {"cell": {"a": 4.349, "c": 10.061}, "sites": [["La", "2g", 0, 0.5, 0.253], ["Pd", "1a", 0, 0, 0], ["Pd", "1b", 0.5, 0.5, 0], ["Pd", "2g", 0, 0.5, 0.6442], ["Ag", "1c", 0.5, 0.5, 0.5], ["Si", "1d", 0, 0, 0.5], ["Si", "2g", 0, 0.5, 0.8805]], "relaxed_in": "r²SCAN", "starting_structure": "a calculated one from the Alexandria database"}, "values": {"sites": {"La": {"Vzz_1e21_V_per_m2": -4.9, "asymmetry": 0.55, "Vzz_axis": "at right angles to c", "isotope": "139La", "quadrupole_coupling_size_MHz": 24.4, "highest_NQR_line_MHz": 5.07}, "Pd1": {"Vzz_1e21_V_per_m2": 3.54, "asymmetry": 0.0, "isotope": "105Pd", "quadrupole_coupling_size_MHz": 56.6, "highest_NQR_line_MHz": 17.0}, "Pd2": {"Vzz_1e21_V_per_m2": 3.66, "asymmetry": 0.0, "isotope": "105Pd", "quadrupole_coupling_size_MHz": 58.4, "highest_NQR_line_MHz": 17.5}, "Pd3": {"Vzz_1e21_V_per_m2": 8.0, "asymmetry": 0.32, "isotope": "105Pd", "quadrupole_coupling_size_MHz": 128, "highest_NQR_line_MHz": 37.6}, "Ag": {"Vzz_1e21_V_per_m2": 8.78, "asymmetry": 0.0}, "Si1": {"Vzz_1e21_V_per_m2": -1.41, "asymmetry": 0.0}, "Si2": {"Vzz_1e21_V_per_m2": -0.78, "asymmetry": 0.53}}}, "ground_state": {"method": "r²SCAN", "program": "our DFT code", "energy_above_hull_meV_per_atom": 52, "magnetic_order": "none"}, "notes_on_the_results": {"notes": ["The gradient at Pd1, Pd2 and Pd3 is what is left of large parts that cancel. In our repeats of gradients over 0.3 × 10²¹ V/m² that passed our other checks, our DFT code's and VASP's sizes differed by over a quarter at 3 of 36 sites of Pd and 12 of 55 of Pt.", "At Pd1, Pd2, Pd3, Ag, Si1 and Si2, a coarser mesh of k-points may change the gradient by up to a quarter, or by 0.04 × 10²¹ V/m² where it is small."]}, "run_times": {"this_property": ["Our DFT code, r²SCAN single point with electric field gradients (10 atoms, 2,048 k-points): 46 s on 16 vCPUs (Intel Xeon).", "Our DFT code, r²SCAN single point with electric field gradients (10 atoms, 968 k-points): 91 s on 4 vCPUs (Intel Xeon).", "Together these used 18 vCPU-minutes."]}}